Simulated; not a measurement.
{"formula": "Ti4Ta2Nb2Mo", "space_group": "P-1", "property": "orbital make-up of the electronic states", "method": {"name": "r²SCAN, with Löwdin's projections of the states", "program": "our DFT code", "known_error": "In our tests on 61 crystals, our DFT code and VASP agreed within 0.05 eV on a centre and 1 point on a share nine times in ten, but another choice of orbitals often changes a share by 10 to 60% of itself, and typically moves a centre by 0.1 eV, or by 0.3 for an early metal's d and 0.7 for a metal's p."}, "notes": ["Our DFT code projects the states on free atoms' orbitals, made orthogonal by Löwdin's method, and our own script averages over energy, so counts and shares are approximate.", "A shell's centre is the mean energy of the middle 80% of its filled states, over all its element's atoms, and its marks are the means around their 10% and 90% points. Its count includes its share of the bonds, so a formally empty shell has one too.", "Energies are from the Fermi level, and states are counted down to −17 eV. A shell may have gaps between its marks, so its centre is a mean and needn't be a level. Weight in a distant band can pull a mark far out, and the centre too.", "Densities of states are of both spins, and are converged to about 5%, except beside narrow peaks and in dips. Those at the Fermi level are averaged over about 0.1 eV, so beside a steep edge they take in its tail.", "The rest of the states lies in shells that aren't named, such as most elements' outer s, or in no orbital, as between the atoms. Most metals' empty p shells aren't projected on, so their neighbours' counts and shares take in part of that weight.", "These states are calculated without spin–orbit coupling, which would split Ta 5d."], "values": {"filled_shells": {"Ti 3d": {"electrons_per_atom": 2.8, "centre_eV": -1.29, "lower_mark_eV": -3.0, "upper_mark_eV": -0.2}, "Ta 5d": {"electrons_per_atom": 4.1, "centre_eV": -1.76, "lower_mark_eV": -3.3, "upper_mark_eV": -0.4}, "Nb 4d": {"electrons_per_atom": 4.4, "centre_eV": -1.61, "lower_mark_eV": -3.3, "upper_mark_eV": -0.3}, "Mo 4d": {"electrons_per_atom": 5.5, "centre_eV": -1.84, "lower_mark_eV": -3.3, "upper_mark_eV": -0.6}}, "states_at_the_fermi_level_per_eV_per_atom": 1.27, "mean_states_per_eV_per_atom_in_ranges_from_the_fermi_level": {"−1.5 to 0 eV": 1.48, "−0.3 to 0 eV": 1.28, "0 to 0.3 eV": 1.21, "0 to 1.5 eV": 0.84}, "shares_at_the_fermi_level_percent": {"Ti 3d": 45, "Nb 4d": 20, "Ta 5d": 16, "Mo 4d": 4, "the rest": 16}, "states_at_the_fermi_level_per_eV_per_atom_of_its_element": {"Ti 3d": 1.27, "Ta 5d": 0.89, "Nb 4d": 1.14, "Mo 4d": 0.45}}, "structure": {"cell": {"a": 5.392, "b": 5.384, "c": 5.42, "alpha": 95.28, "beta": 94.31, "gamma": 94.32}, "sites": [["Ti", "2i", 0.2201, 0.5877, 0.8942], ["Ti", "2i", 0.4175, 0.1034, 0.7762], ["Ta", "2i", 0.1037, 0.7745, 0.4214], ["Nb", "2i", 0.3287, 0.3304, 0.327], ["Mo", "1a", 0, 0, 0]], "relaxed_in": "r²SCAN", "starting_structure": "a calculated one from the Alexandria database"}, "ground_state": {"method": "r²SCAN", "program": "our DFT code", "energy_above_hull_meV_per_atom": 43, "magnetic_order": "none"}, "notes_on_the_results": {"notes": ["Within 1.5 eV of the Fermi level the density of states, per eV and atom and averaged over about 0.1 eV, is highest (1.72) at −1.30 eV. It stays above half of that from −1.63 to +0.78 eV, which reaches beyond those 1.5 eV. Within 1.5 eV of the Fermi level it is lowest (0.45) at +1.20 eV."]}, "run_times": {"this_property": ["Our DFT code, r²SCAN single point with density of states (9 atoms, 7×7×7 k-mesh, 12×12×12 k-mesh for the density of states): 58 s on 16 vCPUs (AMD EPYC)."]}}